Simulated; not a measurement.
{"series": "Permittivity and gap: perovskite SrTiO₃ with n times 1 Ca for Sr, with its cations in a quasi-random order, stress-free", "what_changes": "the share", "about": "These values are gathered from the members' own records, and the series may have further members that aren't given here. A pair of members is compared in the methods that have both. The methods disagree on it if two put it in opposite orders, each by more than any stated margin, and it's otherwise too close to tell if one is within that margin. Signs are counted likewise. A percentage is null where the mean size is within the margin. Agreement between methods doesn't show that they're right.", "quantities": [{"quantity": "1000 over the mean static permittivity", "methods_and_checks": [{"for": ["n = 0"], "about": "DFT in VASP at 0 K, in small ordered cells, from structures that the learned potential PET-MAD proposed. Each functional has its own relaxations. A ferroelectric cell's permittivity is that of one frozen domain. So a dopant or strain that makes it more polar can lower it here, and yet raise it at room temperature, by bringing the Curie point nearer. No such permittivity has a check against measurements. Of the checks against measurements that bear on such cells, r²SCAN+rVV10 passed 2 and missed 2, as the members' records say. Undoped SrTiO₃ is slightly ferroelectric here in r²SCAN+rVV10 and PBEsol, but not in the LDA, so a change that undoes this can raise its permittivity. The real crystal isn't polar even when cold, because of its ions' quantum motion, which is left out here."}, {"for": ["n = 1 in 8 formula units, Sr₇CaTi₈O₂₄", "n = 2 in 8 formula units, Sr₆Ca₂Ti₈O₂₄", "n = 3 in 8 formula units, Sr₅Ca₃Ti₈O₂₄", "n = 4 in 8 formula units, Sr₄Ca₄Ti₈O₂₄", "n = 5 in 8 formula units, Sr₃Ca₅Ti₈O₂₄", "n = 6 in 8 formula units, Sr₂Ca₆Ti₈O₂₄", "n = 7 in 8 formula units, SrCa₇Ti₈O₂₄"], "about": "DFT in VASP at 0 K, in small ordered cells, from structures that the learned potential PET-MAD proposed. Each functional has its own relaxations. A ferroelectric cell's permittivity is that of one frozen domain. So a dopant or strain that makes it more polar can lower it here, and yet raise it at room temperature, by bringing the Curie point nearer. No such permittivity has a check against measurements. Of the checks against measurements that bear on such cells, r²SCAN+rVV10 passed 2 and missed 3, as the members' records say. It missed the check of changes with doping and alloying. A doped cell is one arrangement in one shape of cell, either of which can decide the sign of a change. Undoped SrTiO₃ is slightly ferroelectric here in r²SCAN+rVV10 and PBEsol, but not in the LDA, so a change that undoes this can raise its permittivity. The real crystal isn't polar even when cold, because of its ions' quantum motion, which is left out here."}], "members": [{"member": "n = 0", "note": "By formal charges, its ions' shifts give a polarisation in µC/cm² of 8.6 in r²SCAN+rVV10, 13.5 in PBEsol and 0 in the LDA. Its own record lists a doubt.", "r²SCAN+rVV10": 1.5, "LDA": 1.5}, {"member": "n = 1 in 8 formula units, Sr₇CaTi₈O₂₄", "note": "By formal charges, its ions' shifts give a polarisation in µC/cm² of 8.8 in r²SCAN+rVV10, 12.3 in PBEsol and 0 in the LDA. Its own record lists a doubt.", "r²SCAN+rVV10": 1.8, "LDA": 1.3}, {"member": "n = 2 in 8 formula units, Sr₆Ca₂Ti₈O₂₄", "note": "As the cell repeats, its added Ca atoms form endless rows of sites under 4 Å apart. Its own record lists a doubt."}, {"member": "n = 3 in 8 formula units, Sr₅Ca₃Ti₈O₂₄", "note": "As the cell repeats, its added Ca atoms form endless sheets of sites under 4 Å apart. Its own record lists a doubt."}, {"member": "n = 4 in 8 formula units, Sr₄Ca₄Ti₈O₂₄", "note": "As the cell repeats, its added Ca atoms form an endless network of sites under 4 Å apart. Its own record lists a doubt."}, {"member": "n = 5 in 8 formula units, Sr₃Ca₅Ti₈O₂₄", "note": "As the cell repeats, its remaining Sr atoms form endless sheets of sites under 4 Å apart. Its own record lists a doubt.", "PBEsol": 4.0}, {"member": "n = 6 in 8 formula units, Sr₂Ca₆Ti₈O₂₄", "note": "As the cell repeats, its remaining Sr atoms form endless rows of sites under 4 Å apart. Its own record lists a doubt.", "r²SCAN+rVV10": 8.0}, {"member": "n = 7 in 8 formula units, SrCa₇Ti₈O₂₄", "note": "By formal charges, its ions' shifts give a polarisation in µC/cm² of 5.8 in r²SCAN+rVV10, 7.2 in PBEsol and 3.1 in the LDA. Its own record lists a doubt."}]}, {"quantity": "the permittivity between fields of ±1 MV/cm along the most polarisable axis", "methods_and_checks": [{"for": ["n = 0"], "about": "DFT in VASP at 0 K, in small ordered cells, from structures that the learned potential PET-MAD proposed. Each functional has its own relaxations. Of the checks against measurements that bear on such cells, r²SCAN+rVV10 passed none and missed 1, as the members' records say."}, {"for": ["n = 1 in 8 formula units, Sr₇CaTi₈O₂₄", "n = 2 in 8 formula units, Sr₆Ca₂Ti₈O₂₄", "n = 3 in 8 formula units, Sr₅Ca₃Ti₈O₂₄", "n = 4 in 8 formula units, Sr₄Ca₄Ti₈O₂₄", "n = 5 in 8 formula units, Sr₃Ca₅Ti₈O₂₄", "n = 6 in 8 formula units, Sr₂Ca₆Ti₈O₂₄", "n = 7 in 8 formula units, SrCa₇Ti₈O₂₄"], "about": "DFT in VASP at 0 K, in small ordered cells, from structures that the learned potential PET-MAD proposed. Each functional has its own relaxations. Of the checks against measurements that bear on such cells, r²SCAN+rVV10 passed none and missed 1, as the members' records say. A doped cell is one arrangement in one shape of cell, either of which can decide the sign of a change."}], "members": [{"member": "n = 0", "note": "The field switches it in r²SCAN+rVV10 and PBEsol. Its own record lists a doubt.", "r²SCAN+rVV10": 239.0, "PBEsol": 267.0, "LDA": 195.0}, {"member": "n = 1 in 8 formula units, Sr₇CaTi₈O₂₄", "note": "The field switches it in PBEsol. Its own record lists a doubt.", "r²SCAN+rVV10": 223.0, "PBEsol": 231.0}, {"member": "n = 2 in 8 formula units, Sr₆Ca₂Ti₈O₂₄", "note": "As the cell repeats, its added Ca atoms form endless rows of sites under 4 Å apart. Its own record lists a doubt."}, {"member": "n = 3 in 8 formula units, Sr₅Ca₃Ti₈O₂₄", "note": "As the cell repeats, its added Ca atoms form endless sheets of sites under 4 Å apart. Its own record lists a doubt."}, {"member": "n = 4 in 8 formula units, Sr₄Ca₄Ti₈O₂₄", "note": "As the cell repeats, its added Ca atoms form an endless network of sites under 4 Å apart. Its own record lists a doubt."}, {"member": "n = 5 in 8 formula units, Sr₃Ca₅Ti₈O₂₄", "note": "As the cell repeats, its remaining Sr atoms form endless sheets of sites under 4 Å apart. Its own record lists a doubt."}, {"member": "n = 6 in 8 formula units, Sr₂Ca₆Ti₈O₂₄", "note": "As the cell repeats, its remaining Sr atoms form endless rows of sites under 4 Å apart. Its own record lists a doubt."}, {"member": "n = 7 in 8 formula units, SrCa₇Ti₈O₂₄", "note": "The field switches it in r²SCAN+rVV10 and PBEsol. Its own record lists a doubt."}]}, {"quantity": "the gap, in eV", "methods_and_checks": [{"for": ["n = 0"], "about": "DFT in VASP at 0 K, in small ordered cells, from structures that the learned potential PET-MAD proposed. Each functional has its own relaxations, but for the hybrids and any G₀W₀, which are on the r²SCAN+rVV10 structures. Of the checks against measurements that bear on such cells, HSE06 passed 1 and missed none, as the members' records say."}, {"for": ["n = 1 in 8 formula units, Sr₇CaTi₈O₂₄", "n = 2 in 8 formula units, Sr₆Ca₂Ti₈O₂₄", "n = 3 in 8 formula units, Sr₅Ca₃Ti₈O₂₄", "n = 4 in 8 formula units, Sr₄Ca₄Ti₈O₂₄", "n = 5 in 8 formula units, Sr₃Ca₅Ti₈O₂₄", "n = 6 in 8 formula units, Sr₂Ca₆Ti₈O₂₄", "n = 7 in 8 formula units, SrCa₇Ti₈O₂₄"], "about": "DFT in VASP at 0 K, in small ordered cells, from structures that the learned potential PET-MAD proposed. Each functional has its own relaxations, but for the hybrids and any G₀W₀, which are on the r²SCAN+rVV10 structures. Of the checks against measurements that bear on such cells, HSE06 passed 1 and missed none, as the members' records say. A doped cell is one arrangement in one shape of cell, either of which can decide the sign of a change."}], "members": [{"member": "n = 0", "note": "Its own record lists a doubt.", "r²SCAN+rVV10": 2.38, "PBEsol": 2.12, "LDA": 1.98, "HSE06": 3.49, "dielectric-dependent hybrid": 3.42}, {"member": "n = 1 in 8 formula units, Sr₇CaTi₈O₂₄", "note": "Its own record lists a doubt.", "r²SCAN+rVV10": 2.44, "PBEsol": 2.1, "LDA": 2.06, "HSE06": 3.55, "dielectric-dependent hybrid": 3.48}, {"member": "n = 2 in 8 formula units, Sr₆Ca₂Ti₈O₂₄", "note": "As the cell repeats, its added Ca atoms form endless rows of sites under 4 Å apart. Its own record lists a doubt.", "r²SCAN+rVV10": 2.49, "PBEsol": 2.1, "LDA": 2.11, "HSE06": 3.62, "dielectric-dependent hybrid": 3.57}, {"member": "n = 3 in 8 formula units, Sr₅Ca₃Ti₈O₂₄", "note": "As the cell repeats, its added Ca atoms form endless sheets of sites under 4 Å apart. Its own record lists a doubt.", "r²SCAN+rVV10": 2.59, "PBEsol": 2.23, "LDA": 2.21, "HSE06": 3.73, "dielectric-dependent hybrid": 3.66}, {"member": "n = 4 in 8 formula units, Sr₄Ca₄Ti₈O₂₄", "note": "As the cell repeats, its added Ca atoms form an endless network of sites under 4 Å apart. Its own record lists a doubt.", "r²SCAN+rVV10": 2.46, "PBEsol": 2.07, "LDA": 2.09, "HSE06": 3.61, "dielectric-dependent hybrid": 3.61}, {"member": "n = 5 in 8 formula units, Sr₃Ca₅Ti₈O₂₄", "note": "As the cell repeats, its remaining Sr atoms form endless sheets of sites under 4 Å apart. Its own record lists a doubt.", "r²SCAN+rVV10": 2.72, "PBEsol": 2.34, "LDA": 2.33, "HSE06": 3.87}, {"member": "n = 6 in 8 formula units, Sr₂Ca₆Ti₈O₂₄", "note": "As the cell repeats, its remaining Sr atoms form endless rows of sites under 4 Å apart. Its own record lists a doubt.", "r²SCAN+rVV10": 2.75, "PBEsol": 2.36, "LDA": 2.36, "HSE06": 3.92, "dielectric-dependent hybrid": 3.9}, {"member": "n = 7 in 8 formula units, SrCa₇Ti₈O₂₄", "note": "Its own record lists a doubt.", "r²SCAN+rVV10": 2.79, "PBEsol": 2.41, "LDA": 2.38, "HSE06": 3.94, "dielectric-dependent hybrid": 3.85}]}]}